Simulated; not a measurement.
{"formula": "Cd2Os2O7", "space_group": "Fd-3m", "property": "a calculation that gave no result", "of": {"calculation": "the phonons' Boltzmann equation", "settings": {"functional": "r2SCAN", "temperature": 300, "grain": 100}}, "method": {"name": "the phonons' Boltzmann equation, for the crystal as relaxed in r²SCAN", "program": "dft"}, "notes": ["The remaining notes are on the crystal's structure and ground state.", "With spin–orbit coupling a gap in r²SCAN is usually too narrow, so it needn't be nearer the real one than the gap without.", "The magnetic orders were compared without spin–orbit coupling, which is strong on Os, and can change which is lowest.", "r²SCAN can choose the wrong magnetic order, or give one to a crystal that really has none."], "caution": "The crystal's structure or ground state is in some doubt; see the notes after the results.", "structure": {"origin_choice": 2, "cell": {"a": 10.196}, "sites": [["Cd", "16c", 0, 0, 0], ["Os", "16d", 0.5, 0.5, 0.5], ["O", "8a", 0.125, 0.125, 0.125], ["O", "48f", 0.4309, 0.125, 0.125]], "relaxed_in": "r²SCAN", "starting_structure": "a calculated one from the Materials Project"}, "ground_state": {"method": "r²SCAN", "program": "dft", "energy_above_hull_meV_per_atom": 0, "magnetic_order": "antiferromagnetic"}, "notes_on_the_results": {"notes": ["The conductivity isn't settled, since in 2 of the first 2 pairs of displaced supercells the electrons settled with other magnetic moments than the crystal's at rest.", "The remaining notes are on the crystal's structure and ground state.", "In its magnetic order, a distortion shifts atoms by up to 0.07 Å, which is averaged out in the structure that is given.", "The ground state's band edges weren't searched for again with spin–orbit coupling, so its gap with that may be too wide.", "Without a U, the gap in r²SCAN of a compound with moments on an open d shell can be several times too narrow."]}, "run_times": {"this_calculation": ["Drawing of randomly displaced supercells: 2 s on 4 vCPUs (AMD EPYC).", "r²SCAN single point, 4 runs (spin-polarised): from 3.9 min (132 atoms, 18 k-points) to 11 min (220 atoms, 12 k-points) on 16 vCPUs (AMD EPYC), summing to 28 min.", "Together these used 7.4 vCPU-hours."]}}